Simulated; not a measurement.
{"formula": "YZnAsO", "space_group": "P4/nmm", "property": "doping limits", "method": {"name": "r²SCAN supercells of the charged native defects, at one k-point, corrected for their size, and set against HSE06's band edges", "program": "VASP 6.6.1, with our DFT code for the band edges and the permittivity, and pydefect 0.10.1 for the correction", "known_error": "Where two crystals' limits differed by 0.75 eV or more, the one with the lower value had reached the higher measured carrier density in 26 of 26 p-type pairs, mostly against three oxides, and 36 of 47 n-type ones, and in wide gaps the limits can be too hopeful by 0.7 eV or more."}, "notes": ["The limits are from vacancies of Y, Zn, As and O; interstitial Y, Zn, As and O; the antisites O on As, O on Y, O on Zn, As on Y, As on Zn, Y on O, Y on As, Y on Zn, Zn on O, Zn on As, As on O and Zn on Y. Net charges are in brackets, with any spin. With its electrons paired, each is taken at its usual charges, or, if it has none, at growing charges of both signs, up to one that is too great for it, and beyond 4 only as far as its ions' full charges lead. Unpaired electrons are tried where one of those states has a level for them. A listed state needn't be the defect's stable one anywhere in the gap, and at a high charge may include carriers that the host traps beside it. The supercell has 64 atoms, and its images lie 11.1 Å apart. There, at one mean-value k-point, away from Γ, VASP relaxed 137 defect structures with PBEsol, and then, with r²SCAN, each defect's best at each charge that it held. A relaxation stops, often at its first step in the second functional, once it is predicted to gain under 4 meV more in the first or 8 meV in the second, and that gain is counted. One that runs out of steps may have up to 50 meV left. The size correction (after Kumagai and Oba) uses a static permittivity of 18 to 29 by axis.", "A limit is the Fermi level at which the first of these native defects costs nothing, and says nothing of whether a dopant dissolves or is shallow.", "The remaining notes are on the crystal's structure and ground state.", "The gap in r²SCAN is typically 20 to 30% too narrow, by our tests."], "structure": {"origin_choice": 2, "cell": {"a": 3.938, "c": 8.88}, "sites": [["Y", "2c", 0.25, 0.25, 0.3783], ["Zn", "2a", 0.75, 0.25, 0], ["As", "2c", 0.25, 0.25, 0.8197], ["O", "2b", 0.75, 0.25, 0.5]], "relaxed_in": "r²SCAN", "starting_structure": "a calculated one from the Materials Project"}, "values": {"host_band_gap_eV": 1.79, "p_type_limit_above_valence_band_eV": -0.62, "n_type_limit_below_conduction_band_eV": 0.86, "growth_for_these_limits": "the best for each doping"}, "ground_state": {"method": "r²SCAN", "program": "our DFT code", "energy_above_hull_meV_per_atom": 0, "magnetic_order": "none"}, "notes_on_the_results": {"notes": ["Aligned by the mean electrostatic potential, HSE06's valence-band top lies 0.22 eV below r²SCAN's, and its conduction-band bottom 0.03 eV below r²SCAN's, whose gap is 1.60 eV with the supercell's settings. The chemical potentials are bounded by the crystal's competing phases, calculated in our DFT code with r²SCAN at 0 K, and by O₂ at 1000 K and 1 bar, with free energies from CODATA and the NIST-JANAF tables. Any lower form of its own formula is ignored.", "p-type limit: −0.62 eV, counted from the valence-band top into the gap, and so inside the band. Only with the Fermi level there would the O vacancy (2+) cost nothing. This is in the growth that favours p-type doping most, with chemical potentials, counted from the elements at 0 K, of −3.75 eV for Y, −0.22 eV for Zn, −0.23 eV for As and −3.96 eV for O, in equilibrium with solid Y₂O₃ from the Materials Project, solid Zn₃As₂ from the Materials Project and solid ZnAs₂ from the Materials Project.", "In that growth, with the Fermi level at the valence-band top, the formation energies, in the order in which the donors would pin it, are 1.24 eV for the O vacancy (2+), 2.05 eV for Zn on As (3+), 0.91 eV for the As vacancy (+), 2.00 eV for Zn on As (2+, spin 1/2), 2.18 eV for interstitial Zn (2+), 5.08 eV for Y on As (4+), 3.94 eV for interstitial As (3+), 7.18 eV for Y on O (5+), 1.58 eV for the O vacancy (+, spin 1/2), 5.24 eV for Y on As (3+, spin 1/2), 7.13 eV for Y on O (4+, spin 1/2), 3.62 eV for Zn on O (2+), 5.63 eV for interstitial Y (3+), 1.94 eV for As on Zn (+), 1.95 eV for O on As (+), 2.15 eV for Zn on As (+), 2.33 eV for Y on Zn (+), 7.70 eV for Y on O (3+), 2.70 eV for interstitial As (+), 5.61 eV for Y on As (2+), 2.82 eV for interstitial Zn (+, spin 1/2), 6.34 eV for interstitial Y (2+, spin 1/2), 8.53 eV for Y on O (2+, spin 1/2), 5.00 eV for Zn on O (+, spin 1/2), 6.43 eV for Y on As (+, spin 1/2) and 9.75 eV for Y on O (+, spin 1). Where a defect costs more at a greater charge, by these energies it never takes that charge with the Fermi level in the gap. Around the O vacancy (2+), its 4 nearest Y (at first 2.25 Å away) move about 0.25 Å outwards.", "n-type limit: 0.86 eV, counted from the conduction-band bottom into the gap. With the Fermi level there, the Zn vacancy (2−) costs nothing. This is in the growth that favours n-type doping most, with chemical potentials, counted from the elements at 0 K, of −3.42 eV for Y, 0.00 eV for Zn, −0.55 eV for As and −4.17 eV for O, in equilibrium with elemental Zn, solid Y₂O₃ from the Materials Project and solid Zn₃As₂ from the Materials Project.", "In that growth, with the Fermi level at the conduction-band bottom, the formation energies, in the order in which the acceptors would pin it, are −1.73 eV for the Zn vacancy (2−), −0.13 eV for the Y vacancy (3−), 0.08 eV for O on Zn (4−), 0.08 eV for the As vacancy (3−), 0.15 eV for the As vacancy (4−, spin 1/2), 0.17 eV for Zn on As (3−), 0.46 eV for O on Zn (2−), 0.47 eV for the As vacancy (2−, spin 1/2), 0.62 eV for Zn on As (2−, spin 1/2), 2.28 eV for O on Y (5−), 1.63 eV for interstitial As (3−), 1.22 eV for interstitial O (2−), 2.62 eV for O on Y (4−, spin 1/2), 3.98 eV for As on Y (6−), 0.87 eV for Zn on Y (−), 3.48 eV for As on Y (4−), 3.20 eV for O on Y (3−), 1.12 eV for the As vacancy (−), 1.18 eV for Zn on As (−), 6.52 eV for Y on As (4−), 3.42 eV for As on Y (2−), 5.82 eV for Y on As (3−, spin 1/2), 1.95 eV for interstitial As (−), 5.98 eV for Y on As (2−, spin 1), 3.66 eV for As on Y (−, spin 1/2), 4.16 eV for As on O (−), 6.13 eV for Zn on O (−, spin 1/2), 6.17 eV for Y on As (−, spin 1/2) and 10.24 eV for Y on O (−). Where a defect costs more at a greater charge, by these energies it never takes that charge with the Fermi level in the gap. For Y on O (3−) there is only a rough estimate from PBEsol, by which it would pin the Fermi level later. Around the Zn vacancy (2−), its 4 nearest As (at first 2.54 Å away) move about 0.05 Å outwards, and its 4 nearest Zn (at first 2.78 Å away) move about 0.2 Å inwards.", "The As vacancy (3+), the As vacancy (2+), interstitial As (2+), O on Y (+), O on Zn (2+), O on Zn (+), As on Y (2+), As on Y (+), As on Zn (3+), As on Zn (2+), Y on As (6+), Y on As (5+), Zn on O (4+), Zn on O (3+), Zn on As (5+), Zn on As (4+) and O on Y (−) are left out, since each doesn't hold that charge here, and takes electrons from the valence band or from distant atoms. Interstitial As (2−), As on Y (3−), As on Y (5−) and Zn on O (2−) are left out, since each doesn't hold that charge here, and gives electrons to the conduction band or to distant atoms. Whether a defect holds a charge was tested only in PBEsol or r²SCAN, so a state that is left out might be held with the Fermi level between r²SCAN's band edge and HSE06's. The p-type limit lies beyond r²SCAN's own band edge, so such a state could pin the Fermi level sooner. A hole or an electron in a wide orbital that is made of a band's own states is taken to move with that band's edge from r²SCAN to HSE06. The formation energies above include that change, which is −0.03 eV for Zn on O (−, spin 1/2)."]}, "run_times": {"this_property": ["Our DFT code, r²SCAN single point (8 atoms, 64 k-points): 6 s on 4 vCPUs (AMD EPYC).", "Our DFT code, HSE06 single point with band energies (8 atoms, 64 k-points, bands at 1 k-point): 26 s on 16 vCPUs (AMD EPYC).", "Our DFT code, r²SCAN single point with band energies (8 atoms, 128 k-points, bands at 4 k-points): 5 s on 4 vCPUs (AMD EPYC).", "Our DFT code, r²SCAN DFPT Γ-point phonons, permittivity and Born charges with their ground state (8 atoms, 100 k-points, 500-point k-mesh for the density and further k-points of its own for the field's response): 59 s on 16 vCPUs (AMD EPYC).", "pydefect, finite-size charge corrections, 194 runs: 2 to 5 s each on 4 vCPUs, summing to 8.3 min.", "Its runs, timed or not, include those on the perfect crystal, and any on an element, but not those behind its hull of competing phases."]}}